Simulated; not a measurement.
{"formula": "Ti4O3F9", "space_group": "C2", "property": "band gap", "method": {"name": "HSE06, without phonons or spin–orbit coupling", "program": "dft", "known_error": "In our tests on seven magnetic oxides of Ti or V, HSE06's gap was 0.9 to 2.2 eV wider than the measured one."}, "notes": ["Those differ slightly, which adds to the error of any difference between the runs, and can by itself fail a check.", "The least direct gap is taken within one spin.", "HSE06 can hold up moments and open a false gap in a compound that is really a metal, as many with one d electron or a mixed valence are.", "Coordinates of k are in the reciprocal axes of the conventional cell.", "The remaining notes are on the crystal's structure and ground state.", "r²SCAN+U can choose the wrong magnetic order, or give one to a crystal that really has none.", "A U can give moments to a compound with one d electron that really has none, as it does the metal SrVO₃, and VO₂, whose ions really pair."], "caution": "The crystal's structure or ground state is in some doubt; see the notes after the results.", "values": {"band_gap_eV": 0.88, "gap_type": "indirect", "valence_top_at": "zone-boundary point k = (1, 0, 0)", "conduction_bottom_at": "Γ", "least_direct_gap_eV": 0.96, "least_direct_gap_at": "zone-boundary point k = (1, 0, 0)", "sizes_of_the_largest_moments_within_atomic_spheres_μB": {"Ti": 0.34, "O": 0.12}}, "structure": {"cell": {"a": 9.182, "b": 5.339, "c": 9.423, "beta": 109.46}, "sites": [["Ti", "4c", 0.1097, 0, 0.8804], ["Ti", "4c", 0.1213, 0.4674, 0.3635], ["O", "2a", 0, 0.924, 0], ["O", "4c", 0.0361, 0.2154, 0.2555], ["F", "2b", 0, 0.4487, 0.5], ["F", "4c", 0.0364, 0.7085, 0.7472], ["F", "4c", 0.2868, 0.7823, 0.998], ["F", "4c", 0.2163, 0.794, 0.4926], ["F", "4c", 0.2519, 1.0655, 0.7492]], "relaxed_in": "r²SCAN+U (U = 1.4 eV on Ti)", "starting_structure": "a guess, made by putting other elements into another crystal's structure, and relaxing or resizing it with learned potentials"}, "ground_state": {"method": "r²SCAN+U", "program": "dft", "energy_above_hull_meV_per_atom": 16, "band_gap_eV": 0.3, "magnetic_order": "ferromagnetic", "kind_of_order_is_decided_in_this_method": false}, "notes_on_the_results": {"notes": ["Both edges belong to the majority spin.", "The remaining notes are on the crystal's structure and ground state.", "The crystal's relaxation moved far from the starting structure.", "The magnetic order is undecided, since the lowest states are too close to rank with confidence.", "The gap depends on the order: in r²SCAN+U and on the same k-points, another state, with opposed spins and no net moment, has a gap that is 0.33 eV wider."]}, "run_times": {"this_property": ["HSE06 single point (16 atoms, 32 k-points, spin-polarised): 30 s on 16 vCPUs (AMD EPYC).", "PBEsol+U single point (16 atoms, 15 k-points, spin-polarised): 12 s on 4 vCPUs (AMD EPYC).", "HSE06 single point (16 atoms, 32 k-points, spin-polarised): 1.7 min on 16 vCPUs (AMD EPYC).", "HSE06 single point with band energies (16 atoms, 32 k-points, bands at 5 k-points, spin-polarised): 74 s on 16 vCPUs (AMD EPYC).", "Together these used 56 vCPU-minutes."]}}